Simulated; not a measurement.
{"formula": "La3Au5", "space_group": "Fdd2", "property": "Bader charges", "method": {"name": "r²SCAN, with Bader's analysis of the density", "program": "our DFT code", "known_error": "In our tests on over 100 crystals, our DFT code's and VASP's mean charges of an element differed by 0.01 e in the median, and by about 0.3 e at most, in perchlorates, where our DFT code's match a calculation with all the electrons."}, "notes": ["Sites are numbered by element in the order of the structure's list, and are given only where an element's atoms differ by 0.05 e or more.", "A Bader charge is not an oxidation state: in a salt it's usually smaller, and in an alloy it also counts how the atoms share the space.", "Our own script averages the atoms' charges, and gives any maximum of the density on a bond between two like atoms of a non-metal or metalloid to those atoms.", "Electrons between the atoms, as in an electride, count as an atom's unless the density has a maximum there.", "The values leave out spin–orbit coupling."], "structure": {"cell": {"a": 6.027, "b": 17.724, "c": 15.174}, "sites": [["La", "8a", 0, 0, 0], ["La", "16b", 0.0459, 0.1661, 0.508], ["Au", "8a", 0, 0, 0.4388], ["Au", "16b", 0.0403, 0.1639, 0.0856], ["Au", "16b", 0.0908, 0.1913, 0.9002]], "relaxed_in": "r²SCAN", "starting_structure": "a calculated one from the Alexandria database"}, "values": {"mean_charges_e": {"La": 1.62, "Au": -0.97}, "charges_of_unlike_sites_e": {"Au1": -1.03, "Au2": -1.0, "Au3": -0.91}, "mean_basin_volumes_Å3": {"La": 22.4, "Au": 27.1}}, "ground_state": {"method": "r²SCAN", "program": "our DFT code", "energy_above_hull_meV_per_atom": 42, "magnetic_order": "none"}, "run_times": {"this_property": ["Our DFT code, r²SCAN single point with Bader charges (16 atoms, 256 k-points): 43 s on 16 vCPUs (AMD EPYC)."]}}